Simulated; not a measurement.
{"material": "amorphous Ti₇₅La₂₅ oxide", "nominal_atomic_percent": {"La": 8.7, "O": 65.22, "Ti": 26.09}, "how_its_cells_were_made": "The learned potential PET-MAD-S 1.6 cooled 6 melts of about 100 atoms (starting temperature 3300 to 3700 K) at 73 to 80 K/ps, with its pressure corrected to DFT's, to 45% of their starting temperature, and then to 300 K in a few ps. VASP, in r²SCAN+rVV10 without spin, then relaxed each glass's atoms and volume at 0 K. Springs kept the hot anions from pairing. So fast a quench leaves more disorder than a real glass has, and the composition may really crystallise or unmix.", "cell": "Number 2 of 6. One cell's values scatter about the glass's.", "atoms_in_the_cell": {"La": 10, "O": 67, "Ti": 26}, "structure": {"method": "A learned potential's quench, last relaxed in r²SCAN+rVV10 by our DFT code.", "cubic_cell_side_angstrom": 10.827, "positions_angstrom": {"La": [[7.48, 0.63, 0.15], [0.66, 1.11, 10.48], [4.26, 3.92, 5.83], [5.46, 8.81, 2.38], [6.89, 0.87, 4.37], [3.58, 3.62, 9.74], [5.0, 8.31, 6.13], [9.5, 3.32, 2.06], [7.22, 5.85, 4.05], [7.83, 6.36, 7.99]], "O": [[7.2, 0.16, 8.42], [8.0, 3.28, 4.33], [7.11, 7.4, 5.99], [5.16, 7.22, 0.35], [1.22, 7.42, 0.65], [0.94, 3.16, 1.05], [1.33, 2.64, 8.69], [10.22, 5.6, 0.75], [6.81, 9.21, 4.37], [10.12, 9.56, 4.16], [5.39, 10.32, 0.43], [7.21, 6.98, 1.82], [5.42, 2.78, 4.08], [3.28, 6.42, 5.55], [1.54, 0.11, 4.28], [3.96, 2.21, 7.74], [9.71, 7.5, 9.64], [0.86, 5.63, 6.18], [10.03, 10.25, 8.44], [8.17, 3.96, 8.14], [1.04, 7.17, 8.51], [9.06, 5.07, 5.93], [2.8, 1.85, 5.42], [0.49, 10.05, 1.58], [1.04, 7.32, 3.88], [2.15, 10.82, 7.65], [9.03, 2.15, 6.69], [10.54, 4.76, 8.86], [10.17, 5.29, 3.32], [5.76, 4.74, 9.76], [3.18, 8.05, 7.58], [7.36, 8.81, 10.63], [3.37, 2.47, 2.05], [3.21, 1.35, 10.49], [1.07, 3.28, 3.76], [3.43, 8.4, 10.29], [5.92, 7.75, 8.49], [5.75, 1.94, 1.46], [7.98, 3.08, 0.22], [4.23, 4.97, 0.98], [3.67, 4.61, 3.58], [8.39, 10.47, 6.03], [0.77, 8.73, 6.4], [7.75, 5.93, 10.46], [6.51, 4.53, 2.13], [3.14, 4.96, 7.74], [10.02, 1.36, 3.69], [6.43, 2.09, 6.56], [2.16, 5.51, 10.24], [7.97, 10.54, 2.4], [9.66, 1.12, 1.1], [9.13, 7.29, 4.42], [4.65, 10.1, 8.67], [6.4, 4.78, 6.17], [9.25, 7.98, 7.02], [4.76, 0.2, 3.36], [1.95, 5.63, 2.16], [9.62, 1.86, 9.08], [5.05, 6.94, 3.85], [3.15, 9.15, 4.72], [5.98, 2.1, 9.35], [4.89, 0.04, 6.06], [0.53, 2.25, 6.43], [3.07, 10.28, 1.64], [1.42, 9.76, 9.92], [3.28, 7.7, 2.15], [9.69, 7.98, 1.76]], "Ti": [[2.93, 9.41, 8.73], [8.78, 0.49, 7.6], [3.18, 6.55, 0.62], [5.5, 8.7, 9.9], [0.33, 6.05, 9.93], [10.36, 6.01, 5.0], [3.23, 6.45, 3.67], [2.23, 6.37, 7.16], [10.27, 3.09, 7.99], [8.33, 8.7, 5.31], [8.47, 7.49, 0.44], [2.2, 1.69, 7.29], [10.53, 8.51, 8.12], [1.04, 9.06, 4.71], [5.06, 3.36, 2.47], [5.55, 1.03, 7.74], [3.54, 0.13, 4.69], [0.11, 6.68, 2.11], [7.11, 3.52, 9.58], [9.79, 10.63, 2.59], [1.88, 9.17, 0.79], [4.13, 0.82, 1.09], [2.07, 3.76, 2.32], [0.75, 1.75, 4.67], [7.82, 3.54, 6.1], [6.19, 5.69, 0.67]]}}, "density": {"method": "The volume that VASP's r²SCAN+rVV10 gave after the learned potential's quench.", "known_error": "It was 4% from the measured density (root mean square) in 45 oxide glasses and dense films.", "g_per_cm3": 4.85}, "thermal_conductivity": {"method": "Calculated by the harmonic theory of Allen and Feldman, in r²SCAN+rVV10 without spin, by our plane-wave PAW DFT code. That relaxed the cell's atoms again at its volume, to 0.003 eV/Å, and found its force constants by perturbation theory, at 500 eV and Γ. They were interpolated to 4×4×4 wavevectors, with the long-ranged forces of the Born charges. A mode's diffusivity sums its couplings to the others by the heat flux, and we gave that sum's delta function a Gaussian's standard deviation of 1.1 meV, which is four spacings of the lower half of the modes. The modes have Bose–Einstein statistics, and the structure is frozen at every temperature. Anharmonicity, the long free paths of sound waves, any electrons' heat and a film's interfaces are left out.", "known_error": "It usually reads low, and it failed its check on films. For about 55 bulk oxide glasses at room temperature, it gave a median 0.8 of the measured value, and 0.65 to 1.1 for eight in ten. About a quarter of those were measured as diffusivities, which we multiplied by our own heat capacities. For 19 oxide and nitride films the median was 0.8 too, but that range was 0.5 to 1.6, and it predicted the changes between one laboratory's films no better than assuming none. In–Zn and In–Ga–Zn oxides read 0.45 to 0.75, and no oxide of Hf or Zr could be checked. Other temperatures are nearly unchecked, and the cold values can be much lower still, as Si₃N₄'s was at 100 K.", "at_300_k_w_per_m_k": 0.995, "along_x_y_and_z_at_300_k_w_per_m_k": [1.03, 0.99, 0.96], "by_temperature_w_per_m_k": {"100 K": 0.456, "150 K": 0.66, "200 K": 0.811, "250 K": 0.918, "300 K": 0.995, "400 K": 1.09, "500 K": 1.15, "600 K": 1.18}}, "dielectric_response": {"method": "Perturbation theory in r²SCAN+rVV10 by our DFT code, on a shifted 2×2×2 mesh, with the ions' part from the harmonic modes at Γ. One soft mode can dominate that part in a cell.", "known_error": "These weren't themselves checked against measurements. In 356 oxide cells both constants were a median 2% above those of a method in VASP, whose static constant erred by about 25% against measured oxides. That one was 1.6 to 1.8 times too high for five of nine films with much La or Zr, and only 0.4 to 0.6 of the four highest measured constants, those of Nb₂O₅, SrTa₂O₆, LaLuO₃ and a bismuth borate.", "electronic_dielectric_constant": 5.12, "static_dielectric_constant": 26.7, "mean_born_charges_e": {"La": 4.42, "O": -2.6, "Ti": 4.99}}, "run_times": ["r²SCAN+rVV10 relaxation, perturbation theory with a field and Allen–Feldman sums in our DFT code (103 atoms): 650 s on 16 vCPUs (AMD EPYC)."]}